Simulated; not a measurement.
{"formula": "Sr4Al6O12Se", "space_group": "I-43m", "property": "band gap under pressure", "method": {"name": "r²SCAN, from cells of slightly less and more volume with the shape and atoms relaxed, at 0 K", "program": "dft", "known_error": "In our tests of r²SCAN on nine mostly stiff crystals without moments, the gap's dE/d ln V was on average 1.0 eV from the measured one and its dE/dP 7 meV per GPa, though a soft crystal's error per GPa can be many times that."}, "notes": ["The remaining notes are on the crystal's structure and ground state.", "The gap in r²SCAN is typically 20 to 30% too narrow, by our tests."], "values": {"gap_slope_with_pressure_meV_per_GPa": 58.7, "gap_slope_with_log_volume_eV": -5.17, "least_direct_gap_slope_with_log_volume_eV": -5.18, "hydrostatic_bulk_modulus_GPa": 88.1}, "structure": {"cell": {"a": 9.319}, "sites": [["Sr", "8c", 0.1921, 0.1921, 0.1921], ["Al", "12d", 0.25, 0.5, 0], ["O", "24g", 0.1537, 0.1537, 0.453], ["Se", "2a", 0, 0, 0]], "relaxed_in": "r²SCAN", "starting_structure": "a calculated one from the Materials Project"}, "ground_state": {"method": "r²SCAN", "program": "dft", "energy_above_hull_meV_per_atom": 2, "band_gap_eV": 3.52, "magnetic_order": "none"}, "notes_on_the_results": {"notes": ["With 2% less and more volume (steps of 0.02 in ln V), and the shape and atoms relaxed, the pressure changes by +1.83 and −1.69 GPa, which is a bulk modulus of 88.1 GPa.", "The r²SCAN gap changes by +100 meV when squeezed and by −107 meV when stretched, so dE/d ln V is −5.17 eV and dE/dP is 58.7 meV per GPa.", "The gap stays direct, so the least direct gap has nearly the same slope."]}, "run_times": {"this_property": ["r²SCAN relaxation in a fixed cell, 3 runs (23 atoms, 5×5×5 k-mesh): from 14 s (3 steps) to 18 s (4 steps) on 16 vCPUs (AMD EPYC), summing to 49 s.", "r²SCAN single point with band energies, 3 runs (23 atoms, 3×3×3 k-mesh, bands at 9 k-points): 16 s each on 4 vCPUs (AMD EPYC), summing to 48 s.", "Together these used 16 vCPU-minutes."]}}